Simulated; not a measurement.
{"material": "WTe₂ on WS₂", "family": "stacked monolayers of transition-metal dichalcogenides", "design": {"first": "WS2", "second": "WTe2"}, "what": "The band offsets of one monolayer on another. The barrier for an electron is the second sheet's conduction edge less the first's, and for a hole the first's valence edge less the second's. Where a sheet's two faces are of different elements, the one named last faces the other sheet. A polar sheet's free structure may be given either way up. No sheet's stability was tested. Structures are Cartesian, in Å.", "method": "Each free sheet is relaxed in r²SCAN+rVV10 within its structure type, after a rough relaxation in PBEsol. Its band edges against the vacuum are HSE06's, with r²SCAN's shift by spin–orbit coupling. A slightly strained common cell, relaxed in r²SCAN+rVV10, adds the dipole that joining makes. It stands for a twisted or incommensurate stack, on which the spacing and binding depend. The sheets' mixing of states and screening of each other are left out, as are excitons, and an alloy is one ordered cell. All is in VASP, without spin polarisation.", "check_against_measurements": {"summary": "Five measured barriers for electrons, all between dichalcogenides of Mo, W or Pt, were missed by 0.07 eV on average, and the difference between two that share a sheet by 0.13 eV, against 0.29 for predicting no change. Three are differences of excitons' energies that neglect their binding, so are probably too small (Baranowski 2017, Catanzaro 2023, Zhao 2024), one is converted from a valence offset (Li 2021, with Goryca 2019's gaps), and the only one from tunnelling spectra was missed by 0.26 eV (Zhang 2025). No polar sheet, no sheet of Zr, Hf or Pd, and no gap or binding energy was checked.", "properties": {"barrier for electrons": {"bar": "missed, with only five measured junctions and four independent changes, where it asks for six of each (their error in a change was 0.13 eV, against 0.29 for predicting none)", "least_change_taken_as_resolved": "0.3 eV"}}, "failed": {"barrier for holes": "an error in a change of 1.12 eV, against a bar of 0.35 and 1.07 for predicting no change, mostly through three doubtful measurements among nine"}}, "warnings": ["This is the prismatic form of WTe₂. The monolayer that is grown has the distorted 1T′ structure instead, with a far smaller gap (Tang et al., arXiv:1703.03151)."], "caution": "Some of these results are doubtful; see the notes after them.", "first": {"name": "WS2", "formula": "WS2", "structure_type": "trigonal prisms, like MoS₂", "edges_against_the_facing_vacuum_eV": {"r2SCAN": {"valence": -5.894, "conduction": -3.929}, "HSE06": {"valence": -6.093, "conduction": -3.777}, "HSE06_with_spin_orbit_shift": {"valence": -5.878, "conduction": -3.834}}, "edges_in_this_cell's_zone": ["K", "K"], "gap_eV": 2.044, "least_direct_gap_eV": 2.044, "vacuum_rise_from_far_to_facing_side_eV": -0.0, "before_relaxing": {"symbols": ["S", "W", "S"], "cell": [[3.1702, 0.0, 0.0], [-1.5851, 2.745474, 0.0], [0.0, 0.0, 17.166287]], "positions": [[0.0, 1.830316, 7.0], [0.0, 0.0, 8.583144], [0.0, 1.830316, 10.166287]]}, "relaxed": {"symbols": ["S", "W", "S"], "cell": [[3.173337, 0.0, 0.0], [-1.586668, 2.74819, 0.0], [0.0, 0.0, 17.126216]], "positions": [[-0.0, 1.832127, 7.0], [-0.0, 0.0, 8.563108], [-0.0, 1.832127, 10.126216]]}}, "second": {"name": "WTe2", "formula": "WTe2", "structure_type": "trigonal prisms, like MoS₂", "edges_against_the_facing_vacuum_eV": {"r2SCAN": {"valence": -4.834, "conduction": -3.668}, "HSE06": {"valence": -4.999, "conduction": -3.532}, "HSE06_with_spin_orbit_shift": {"valence": -4.718, "conduction": -3.578}}, "edges_in_this_cell's_zone": ["K", "K"], "gap_eV": 1.139, "least_direct_gap_eV": 1.139, "vacuum_rise_from_far_to_facing_side_eV": -0.0, "before_relaxing": {"symbols": ["Te", "W", "Te"], "cell": [[3.6025, 0.0, 0.0], [-1.80125, 3.119857, 0.0], [0.0, 0.0, 17.598054]], "positions": [[-0.0, 2.079904, 7.0], [0.0, 0.0, 8.799027], [-0.0, 2.079904, 10.598054]]}, "relaxed": {"symbols": ["Te", "W", "Te"], "cell": [[3.541878, 0.0, 0.0], [-1.770939, 3.067357, 0.0], [0.0, 0.0, 17.598324]], "positions": [[-0.0, 2.044904, 7.0], [-0.0, 0.0, 8.799162], [-0.0, 2.044904, 10.598324]]}}, "alignment": "type II, with electrons in WS₂ and holes in WTe₂, 0.95 eV apart", "barriers_from_first_into_second_eV": {"electron": 0.187, "hole": -1.092}, "stack": {"principal_strains": [[-0.0078, -0.0078], [0.008, 0.008]], "spacing_A": 3.666, "rigid_binding_meV_per_A2": 17.62, "rise_of_second_sheet_by_the_dipole_eV": -0.069, "before_relaxing": {"symbols": ["S", "W", "S", "S", "W", "S", "S", "W", "S", "S", "W", "S", "S", "W", "S", "S", "W", "S", "S", "W", "S", "S", "W", "S", "S", "W", "S", "Te", "W", "Te", "Te", "W", "Te", "Te", "W", "Te", "Te", "W", "Te", "Te", "W", "Te", "Te", "W", "Te", "Te", "W", "Te"], "cell": [[9.445764, 0.0, 0.0], [-4.722881, 8.180272, 0.0], [0.0, 0.0, 24.21654]], "positions": [[-0.0, 1.817838, 7.0], [0.0, 0.0, 8.563108], [-0.0, 1.817838, 10.126216], [-1.574294, 4.544596, 7.0], [-1.574294, 2.726757, 8.563108], [-1.574294, 4.544596, 10.126216], [-3.148587, 7.271353, 7.0], [-3.148587, 5.453514, 8.563108], [-3.148587, 7.271353, 10.126216], [3.148588, 1.817838, 7.0], [3.148588, 0.0, 8.563108], [3.148588, 1.817838, 10.126216], [1.574294, 4.544596, 7.0], [1.574294, 2.726757, 8.563108], [1.574294, 4.544596, 10.126216], [1e-06, 7.271353, 7.0], [1e-06, 5.453514, 8.563108], [1e-06, 7.271353, 10.126216], [6.297176, 1.817838, 7.0], [6.297176, 0.0, 8.563108], [6.297176, 1.817838, 10.126216], [4.722882, 4.544596, 7.0], [4.722882, 2.726757, 8.563108], [4.722882, 4.544596, 10.126216], [3.148589, 7.271353, 7.0], [3.148589, 5.453514, 8.563108], [3.148589, 7.271353, 10.126216], [5.032883, 2.896758, 17.21654], [5.70758, 4.844441, 15.417378], [5.032883, 2.896758, 13.618216], [0.984699, 7.571199, 17.21654], [6.382277, 1.33861, 15.417378], [0.984699, 7.571199, 13.618216], [1.659396, 4.065368, 17.21654], [2.334093, 6.013051, 15.417378], [1.659396, 4.065368, 13.618216], [2.334093, 0.559537, 17.21654], [3.00879, 2.50722, 15.417378], [2.334093, 0.559537, 13.618216], [-1.714091, 5.233978, 17.21654], [-1.039394, 7.181661, 15.417378], [-1.714091, 5.233978, 13.618216], [8.40637, 1.728148, 17.21654], [-0.364697, 3.675831, 15.417378], [8.40637, 1.728148, 13.618216], [4.358186, 6.402588, 17.21654], [0.31, 0.17, 15.417378], [4.358186, 6.402588, 13.618216]]}, "relaxed": {"symbols": ["S", "W", "S", "S", "W", "S", "S", "W", "S", "S", "W", "S", "S", "W", "S", "S", "W", "S", "S", "W", "S", "S", "W", "S", "S", "W", "S", "Te", "W", "Te", "Te", "W", "Te", "Te", "W", "Te", "Te", "W", "Te", "Te", "W", "Te", "Te", "W", "Te", "Te", "W", "Te"], "cell": [[9.445764, 0.0, 0.0], [-4.722881, 8.180272, 0.0], [0.0, 0.0, 24.394684]], "positions": [[0.000162, 1.817858, 7.001239], [5e-05, -0.000253, 8.574485], [0.002653, 1.818161, 10.144854], [-1.574519, 4.544352, 7.000254], [7.871695, 2.725287, 8.573466], [-1.573492, 4.541396, 10.142523], [-3.148569, 7.271256, 7.001728], [6.297083, 5.453262, 8.574367], [-3.148836, 7.270702, 10.148229], [3.148621, 1.817985, 7.002121], [3.147642, 0.000709, 8.574555], [3.150147, 1.820173, 10.149659], [1.574555, 4.544658, 7.0], [1.575263, 2.727298, 8.572804], [1.573986, 4.546819, 10.140936], [-0.000252, 7.271606, 7.000667], [-0.000614, 5.453645, 8.571464], [-0.003106, 7.270754, 10.145677], [6.297201, 1.817688, 7.002237], [6.296421, -0.000147, 8.574516], [6.297064, 1.8169, 10.150765], [4.723016, 4.54472, 7.002099], [4.723398, 2.726939, 8.574982], [4.723352, 4.543946, 10.149638], [3.148486, 7.271193, 7.001602], [3.149343, 5.454254, 8.573783], [3.146698, 7.272288, 10.147852], [5.03315, 2.896923, 17.394248], [5.707218, 4.844425, 15.604413], [5.032362, 2.895936, 13.810351], [0.984894, 7.571232, 17.394247], [6.381502, 1.33895, 15.603911], [0.986977, 7.572665, 13.81267], [1.659441, 4.065419, 17.394621], [2.334579, 6.012943, 15.60394], [1.660063, 4.062431, 13.816501], [2.333982, 0.559469, 17.394178], [3.009727, 2.506728, 15.605445], [2.334615, 0.559734, 13.811321], [-1.713955, 5.234038, 17.394684], [-1.039004, 7.182028, 15.604887], [-1.714503, 5.237106, 13.815357], [8.406393, 1.727936, 17.394146], [-0.365227, 3.675828, 15.604907], [8.402687, 1.728436, 13.812836], [4.358309, 6.402653, 17.394078], [0.309486, 0.169757, 15.602949], [4.359053, 6.401411, 13.811228]]}}, "notes_on_the_results": {"warnings": ["One barrier is too near zero for this method to settle the type of alignment."]}, "run_times": ["r²SCAN+rVV10 relaxation of a free sheet in VASP, on 10×10 k-points (3 atoms): 177 s on 16 vCPUs (AMD EPYC).", "r²SCAN and HSE06 bands of a free sheet in VASP, on 18×18 k-points, 2 runs (3 atoms): 328 to 364 s each on 16 vCPUs (AMD EPYC).", "r²SCAN bands of a free sheet with spin–orbit coupling in VASP, on 36×36 k-points, 2 runs (3 atoms): 400 to 452 s each on 16 vCPUs (AMD EPYC).", "r²SCAN+rVV10 relaxation of a free sheet in VASP, on 9×9 k-points (3 atoms): 290 s on 16 vCPUs (Intel Xeon).", "r²SCAN+rVV10 search for the stack's spacing in VASP, on 3×3 k-points (48 atoms): 3,607 s on 16 vCPUs (AMD EPYC).", "r²SCAN+rVV10 relaxation of the stack in VASP, on 3×3 k-points (48 atoms): 1,896 s on 16 vCPUs (AMD EPYC).", "r²SCAN+rVV10 energy and dipole of the stack in VASP, on 3×3 k-points (48 atoms): 1,304 s on 16 vCPUs (AMD EPYC).", "r²SCAN+rVV10 energy and dipole of the stack's lower sheet in VASP, on 3×3 k-points (27 atoms): 566 s on 16 vCPUs (AMD EPYC).", "r²SCAN+rVV10 energy and dipole of the stack's upper sheet in VASP, on 3×3 k-points (21 atoms): 517 s on 16 vCPUs (AMD EPYC)."]}